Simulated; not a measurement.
{"formula": "Rb3TcN3", "space_group": "P2_1/c", "property": "electric field gradients and quadrupole couplings", "method": {"name": "r²SCAN", "program": "dft", "known_error": "In our tests on 74 crystals, 83 quadrupole couplings of various elements lay typically 10% from the measured ones, and within 25% four times in five, though small ones can be far off."}, "notes": ["The gradients are for atoms at rest. Vzz is the tensor's principal value of largest size. A coupling is the size of eQVzz/h, for the isotope's tabulated quadrupole moment Q (Stone, IAEA, INDC(NDS)-0833, 2021). A site's number counts its element's sites in the structure's order.", "The remaining notes are on the crystal's structure and ground state.", "The gap in r²SCAN is typically 20 to 30% too narrow, by our tests."], "structure": {"cell": {"a": 7.728, "b": 7.002, "c": 11.308, "beta": 95.41}, "sites": [["Rb", "4e", 0.0366, 0.094, 0.1561], ["Rb", "4e", 0.3652, 0.1806, 0.9306], ["Rb", "4e", 0.3631, 0.6798, 0.8065], ["Tc", "4e", 0.1469, 0.5679, 0.0606], ["N", "4e", 0.1007, 0.0637, 0.4077], ["N", "4e", 0.233, 0.6998, 0.5403], ["N", "4e", 0.2767, 0.0674, 0.6676]], "relaxed_in": "r²SCAN", "starting_structure": "a calculated one from the Alexandria database"}, "values": {"sites": {"Rb1": {"Vzz_1e21_V_per_m2": -4.68, "asymmetry": 0.78, "isotope": "87Rb", "quadrupole_coupling_size_MHz": 15.1, "highest_NQR_line_MHz": 8.28}, "Rb2": {"Vzz_1e21_V_per_m2": -5.2, "asymmetry": 0.4, "isotope": "87Rb", "quadrupole_coupling_size_MHz": 16.8, "highest_NQR_line_MHz": 8.61}, "Rb3": {"Vzz_1e21_V_per_m2": 6.81, "asymmetry": 0.34, "isotope": "87Rb", "quadrupole_coupling_size_MHz": 22.0, "highest_NQR_line_MHz": 11.2}, "Tc": {"Vzz_1e21_V_per_m2": -7.15, "asymmetry": 0.7, "isotope": "99Tc", "quadrupole_coupling_size_MHz": 22.3, "highest_NQR_line_MHz": 3.57}, "N1": {"Vzz_1e21_V_per_m2": 4.01, "asymmetry": 0.18, "Vzz_axis": "at 46° to its shortest bond (to Tc)", "isotope": "14N", "quadrupole_coupling_size_MHz": 1.98, "highest_NQR_line_MHz": 1.58}, "N2": {"Vzz_1e21_V_per_m2": 3.62, "asymmetry": 0.1, "Vzz_axis": "at 90° to its shortest bond (to Tc)", "isotope": "14N", "quadrupole_coupling_size_MHz": 1.79, "highest_NQR_line_MHz": 1.39}, "N3": {"Vzz_1e21_V_per_m2": 4.07, "asymmetry": 0.29, "Vzz_axis": "at 88° to its shortest bond (to Tc)", "isotope": "14N", "quadrupole_coupling_size_MHz": 2.01, "highest_NQR_line_MHz": 1.66}}}, "ground_state": {"method": "r²SCAN", "program": "dft", "energy_above_hull_meV_per_atom": 0, "magnetic_order": "none"}, "notes_on_the_results": {"notes": ["By Löwdin's projections, N1's p orbital along the axis of Vzz holds 1.28 electrons, and the two across it 1.50 each on average; N2's p orbital along the axis of Vzz holds 1.36 electrons, and the two across it 1.47 each on average; N3's p orbital along the axis of Vzz holds 1.34 electrons, and the two across it 1.46 each on average. These counts move charge from anions to cations, so they compare only between sites with like neighbours, and to about 0.03 electron. In our tests such counts followed large changes of a gradient, but not always those of about 10%."]}, "run_times": {"this_property": ["r²SCAN single point with electric field gradients (28 atoms, 72 k-points): 24 s on 16 vCPUs (Intel Xeon).", "r²SCAN single point (28 atoms, 72 k-points): 13 s on 16 vCPUs (AMD EPYC).", "Together these used 9.9 vCPU-minutes."]}}